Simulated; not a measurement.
{"formula": "RbK(BF4)2", "space_group": "R-3m", "property": "electric field gradients and quadrupole couplings", "method": {"name": "r²SCAN", "program": "dft", "known_error": "In our tests on 74 crystals, 83 quadrupole couplings of various elements lay typically 10% from the measured ones, and within 25% four times in five, though small ones can be far off."}, "notes": ["The gradients are for atoms at rest. Vzz is the tensor's principal value of largest size. A coupling is the size of eQVzz/h, for the isotope's tabulated quadrupole moment Q (Stone, IAEA, INDC(NDS)-0833, 2021). A site's number counts its element's sites in the structure's order.", "The remaining notes are on the crystal's structure and ground state.", "The gap of a halide in r²SCAN is typically 25 to 35% too narrow, by our tests."], "structure": {"cell": {"a": 5.346, "c": 21.01}, "sites": [["Rb", "3a", 0, 0, 0], ["K", "3b", 0, 0, 0.5], ["B", "6c", 0, 0, 0.2391], ["F", "6c", 0, 0, 0.1724], ["F", "18h", 0.1425, 0.8575, 0.2617]], "relaxed_in": "r²SCAN", "starting_structure": "a calculated one, made by putting other elements into a structure from the Materials Project or the Crystallography Open Database and relaxing it with the learned potential PET-OMat"}, "values": {"sites": {"Rb": {"Vzz_1e21_V_per_m2": 2.6, "asymmetry": 0.0, "isotope": "87Rb", "quadrupole_coupling_size_MHz": 8.39, "highest_NQR_line_MHz": 4.19}, "K": {"Vzz_1e21_V_per_m2": -2.15, "asymmetry": 0.0, "isotope": "39K", "quadrupole_coupling_size_MHz": 3.14, "highest_NQR_line_MHz": 1.57}, "B": {"Vzz_1e21_V_per_m2": -0.032, "asymmetry": 0.0, "Vzz_axis": "along c (towards a neighbouring F)", "isotope": "11B", "quadrupole_coupling_size_MHz": 0.031, "highest_NQR_line_MHz": 0.016}, "F1": {"Vzz_1e21_V_per_m2": 14.3, "asymmetry": 0.0}, "F2": {"Vzz_1e21_V_per_m2": 13.8, "asymmetry": 0.03}}}, "ground_state": {"method": "r²SCAN", "program": "dft", "energy_above_hull_meV_per_atom": 8, "magnetic_order": "none"}, "notes_on_the_results": {"notes": ["By Löwdin's projections, B's p orbital along the axis of Vzz holds 0.52 electrons, and the two across it 0.52 each on average. These counts move charge from anions to cations, so they compare only between sites with like neighbours, and to about 0.03 electron. In our tests an imbalance of under 0.2 electron followed the gradient poorly.", "The remaining notes are on the crystal's structure and ground state.", "The crystal's relaxation began in space group R-3 with 12 atoms in the primitive cell, and ended within 0.03 Å of the higher symmetry of space group R-3m."]}, "run_times": {"this_property": ["r²SCAN single point with electric field gradients (12 atoms, 245 k-points): 11 s on 4 vCPUs (Intel Xeon).", "r²SCAN single point (12 atoms, 245 k-points): 10 s on 4 vCPUs (Intel Xeon).", "Together these used 84 vCPU-seconds."]}}